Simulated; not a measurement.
{"formula": "MgHgCd2S4", "space_group": "I-42m", "property": "point defect", "of": {"defect": "Li on Mg's site"}, "method": {"name": "DD-RSH-CAM supercell at one k-point, with the atoms held where r²SCAN+rVV10 left them after a search in PBEsol, and corrected for its size", "program": "VASP 6.6.1, with our DFT code for the band gap and the permittivities, and pydefect 0.10.1 for the correction", "known_error": "Four deep acceptors' levels were 0.4 to 1.2 eV deeper than measured."}, "notes": ["Charges from +3 to −1 were calculated, in a supercell of 48 atoms whose images lie 10.9 Å apart. There, at one mean-value k-point, away from Γ, VASP relaxed 14 defect structures with PBEsol, and then, with r²SCAN+rVV10, the best at each charge that the defect held. A relaxation stops, often at its first step in the second functional, once it is predicted to gain under 4 meV more in the first or 8 meV in the second, and that gain is counted. One that runs out of steps may have up to 50 meV left. The size correction (after Kumagai and Oba) uses a static permittivity of 9.7 to 10.7 by axis.", "VASP then ran DD-RSH-CAM on four of the defect's structures and on the perfect cell, with the atoms held. Those are the states that were stable in r²SCAN or might become so, and the hybrid hasn't tested any other charge. The valence-band top is the perfect cell's highest level, moved by r²SCAN's step from its k-point to the true top, and the gap of 2.8 eV is DD-RSH-CAM's by our DFT code. These values leave out spin–orbit coupling, which hardly changes the ground state's gap. DD-RSH-CAM's share of exact exchange falls from 100% at short range to 18% at long range, which is the inverse of the crystal's electronic permittivity, and is half way between at 0.4 Å.", "This Li has no valence electron left to give once the defect's charge is −1, so at +1 the further holes are on the host's atoms, some of which may have formed a new bond. Only the nearest neighbours are listed, so longer bonds may be left out.", "The remaining notes are on the crystal's structure and ground state.", "The gap in r²SCAN+rVV10 is typically 20 to 30% too narrow, by our tests."], "values": {"host_band_gap_eV": 2.79, "stable_charges": [1, -1], "transition_levels": [{"charges": "+1/-1", "above_valence_band_eV": 1.13, "below_conduction_band_eV": 1.66}]}, "structure": {"cell": {"a": 5.8, "c": 11.644}, "sites": [["Mg", "2a", 0, 0, 0], ["Hg", "2b", 0, 0, 0.5], ["Cd", "4d", 0, 0.5, 0.25], ["S", "8i", 0.2409, 0.2409, 0.1227]], "relaxed_in": "r²SCAN+rVV10", "starting_structure": "a calculated one from the Alexandria database"}, "ground_state": {"method": "r²SCAN+rVV10", "program": "our DFT code", "energy_above_hull_meV_per_atom": 29, "magnetic_order": "none"}, "notes_on_the_results": {"notes": ["As the Fermi level rises through the gap, the defect's charge goes from +1 to −1. (+1/−1) lies 1.13 eV above the valence-band top and 1.66 eV below the conduction-band bottom. It takes more than one electron at once (negative U), and there the charge 0 lies 0.70 eV higher.", "Counting from the valence-band top, the study from r²SCAN+rVV10's energies, in HSE06's gap of 2.2 eV, has (+1/−1) at 0.62 eV. That puts (+1/−1) 1.59 eV below HSE06's conduction-band bottom.", "At a charge of −1, it has 4 S at 2.39 Å, where Mg had 4 S at 2.44 Å. At a charge of +1, it has 4 S at 2.29 to 2.41 Å, where Mg had 4 S at 2.44 Å, and lies 0.4 Å off the site, and 2 S atoms have moved 1.0 Å off their sites."]}, "run_times": {"this_property": ["Our DFT code, r²SCAN DFPT permittivity and Born charges with their ground state (8 atoms, 75 k-points, further k-points of its own for the field's response): 18 s on 16 vCPUs (Intel Xeon).", "Our DFT code, RPA@r²SCAN dielectric matrix at one q-point with its ground state (8 atoms, 4 k-points, 817 empty bands, 150 eV screening cutoff): 18 s on 16 vCPUs (AMD EPYC).", "Our DFT code, DD-RSH-CAM single point (8 atoms, 75 k-points): 28 s on 16 vCPUs (AMD EPYC).", "Our DFT code, r²SCAN single point, 2 runs (8 atoms): 6 s (75 k-points) and 14 s (200 k-points) on 4 vCPUs (Intel Xeon 6975P-C).", "Our DFT code, r²SCAN single point with band energies, 3 runs (8 atoms): from 8 s (75 k-points, bands at 3 k-points) to 12 s (75 k-points, bands at 49 k-points) on 4 vCPUs, summing to 30 s.", "Our DFT code, HSE06 single point (8 atoms, 75 k-points): 26 s on 16 vCPUs (AMD EPYC).", "Our DFT code, r²SCAN DFPT Γ-point phonons, permittivity and Born charges with their ground state (8 atoms, 75 k-points, further k-points of its own for the field's response): 33 s on 16 vCPUs (AMD EPYC).", "pydefect, finite-size charge corrections, 23 runs: 2 to 4 s each on 4 vCPUs (AMD EPYC), summing to 65 s.", "Its runs, timed or not, include those on the perfect crystal, and the semilocal search for the defect's structures."]}}